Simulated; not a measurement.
{"formula": "Ag3Sc(PO4)2", "space_group": "C2/m", "property": "band gap under pressure", "method": {"name": "r²SCAN, from cells of slightly less and more volume with the shape and atoms relaxed, at 0 K", "program": "dft", "known_error": "In our tests of r²SCAN on nine mostly stiff crystals without moments, the gap's dE/d ln V was on average 1.0 eV from the measured one and its dE/dP 7 meV per GPa, though a soft crystal's error per GPa can be many times that."}, "notes": ["The remaining notes are on the crystal's structure and ground state.", "r²SCAN puts Cu's and Ag's filled d levels too high, so such a compound's gap is typically 0.8 to 1.5 eV too narrow, and can close."], "caution": "Some of these results are doubtful; see the notes after them.", "structure": {"cell": {"a": 8.801, "b": 5.48, "c": 7.385, "beta": 96.54}, "sites": [["Ag", "2a", 0, 0, 0], ["Ag", "4i", 0.3621, 0, 0.8425], ["Sc", "2c", 0, 0, 0.5], ["P", "4i", 0.3312, 0, 0.2879], ["O", "4i", 0.2209, 0, 0.4317], ["O", "4i", 0.2422, 0, 0.095], ["O", "8j", 0.0632, 0.2728, 0.6958]], "relaxed_in": "r²SCAN", "starting_structure": "a calculated one, made by putting other elements into a structure from the Materials Project or the Crystallography Open Database and relaxing it with the learned potential PET-OMat"}, "values": {"gap_slope_with_pressure_meV_per_GPa": null, "gap_slope_with_log_volume_eV": null, "least_direct_gap_slope_with_log_volume_eV": -2.96, "hydrostatic_bulk_modulus_GPa": 83.0}, "ground_state": {"method": "r²SCAN", "program": "dft", "energy_above_hull_meV_per_atom": 17, "band_gap_eV": 2.13, "magnetic_order": "none"}, "notes_on_the_results": {"notes": ["With 2% less and more volume (steps of 0.02 in ln V), and the shape and atoms relaxed, the pressure changes by +1.65 and −1.67 GPa, which is a bulk modulus of 83.0 GPa. Each 1% of volume changes a by 0.16%, b by 0.15% and c by 0.70%, and the angles too.", "The r²SCAN gap changes by +7 meV when squeezed and by −40 meV when stretched. Those make no single slope. The squeezed side alone gives a dE/d ln V of −0.37 eV and the stretched side −2.02, and neither counts as a result.", "The least direct gap changes by +61 meV when squeezed and by −57 meV when stretched, so its dE/d ln V is −2.96 eV and its dE/dP is 35.6 meV per GPa.", "A small strain leads to a lower energy, so the structure may be unstable, and these results are for it with its symmetry kept."]}, "run_times": {"this_property": ["r²SCAN relaxation in a fixed cell, 6 runs (14 atoms, 245 k-points): from 9 s (3 steps) to 22 s (5 steps) on 16 vCPUs (AMD EPYC), summing to 94 s.", "r²SCAN relaxation in a fixed cell (14 atoms, 245 k-points, 6 steps): 4 s on one H100 GPU.", "r²SCAN relaxation in a fixed cell, 2 runs (14 atoms, 245 k-points, 5 steps): 55 s to 2.3 min each on 4 vCPUs.", "r²SCAN single point with band energies, 3 runs (14 atoms, bands at 54 k-points): from 20 s to 21 s (both of those: 63 k-points) on 4 vCPUs (AMD EPYC), summing to 62 s.", "Together these used 42 vCPU-minutes and 4 s of an H100."]}}